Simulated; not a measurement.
{"formula": "LaV2Ir2", "space_group": "I4/mmm", "property": "optical response and colour of a metal", "method": {"name": "r²SCAN", "program": "dft", "known_error": "In our tests on 21 metals, its reflectance near 633 nm missed the measured one by 4 percentage points in the median, but by 19 to 28 in copper, TiN and AuAl₂, and in an earlier test by 38 in VN."}, "notes": ["The spectrum is that of independent particles, without local fields or spin–orbit coupling. The free electrons' damping isn't calculated, but taken as 0.1 eV. The transitions between bands are smeared by 0.1 eV, and their lifetimes, which would smooth peaks and dips, are left out.", "A reflectance is a flat surface's at normal incidence, and the colour is that of its mirror reflection in daylight. They and ε are means over polarisations. The film is free-standing and has that mean ε, and the sunlight is AM1.5G. The sphere is far smaller than the wavelength, and a value for a range is a mean over photon energy. The dip is the lowest clear local minimum from 390 to 750 nm, and its place is only rough.", "These are the figures of the magnetic order that is given, and can change much with that order. The plasma energy and colour can be far off if the moments are false. r²SCAN misplaces the f levels of La, so the transitions from or to them are unreliable.", "The lowest plasmon is taken as the first energy at which ε₁ rises through zero with an ε₂ under 2, or under 5 if that zero is sharp. The strongest peak of energy loss can lie far higher. Over 8 eV ε₁ often grazes zero, so the plasmon can be many eV wide, and another zero could have counted. Its energy hasn't been tested against measurement."], "caution": "The crystal's structure or ground state is in some doubt; see the notes after the results.", "structure": {"cell": {"a": 4.262, "c": 10.434}, "sites": [["La", "2a", 0, 0, 0], ["V", "4d", 0, 0.5, 0.25], ["Ir", "4e", 0, 0, 0.3688]], "relaxed_in": "r²SCAN", "starting_structure": "a calculated one from the Alexandria database"}, "values": {"unscreened_plasma_energy_of_free_electrons_eV": 3.38, "least_unscreened_plasma_energy_over_polarisations_eV": 2.03, "polarisation_of_plasmon_and_onset": "across c", "lowest_plasmon_eV": 12.84, "interband_onset_eV": null, "reflectance_percent": {"450 nm": 43, "550 nm": 55, "633 nm": 55, "650 nm": 55}, "permittivity_at_633_nm": {"ε1": 3.5, "ε2": 24}, "dip_in_reflectance": {"wavelength_nm": 440, "reflectance_percent": 42}, "interband_ε2": {"0.5 eV": 61, "0.75 eV": 44, "1 eV": 30, "1.25 eV": 27, "1.5 eV": 25, "2 eV": 24, "3 eV": 14, "5 eV": 14}, "colour_CIELAB": {"L*": 78, "a*": -3, "b*": 10, "C*": 11}, "sunlight_absorbed_by_an_opaque_piece_percent": 45, "daylight_through_a_10_nm_film_percent": 21, "width_of_hyperbolic_range_eV": 0.0, "absorption_of_a_small_sphere_in_water_um2_per_um3": {"400 to 700 nm": 13, "700 to 1350 nm": 4.9}, "mean_interband_ε2_from_800_to_2500_nm": 35}, "ground_state": {"method": "r²SCAN", "program": "dft", "energy_above_hull_meV_per_atom": 67, "magnetic_order": "antiferromagnetic"}, "notes_on_the_results": {"notes": ["The free electrons' plasma energy is 3.38 eV (3.9 across c and 2.0 along c). The plasmon is given for light polarised across c, where the crystal conducts best. That polarisation's ε₁ first rises through zero at 1.27 eV, but with an ε₂ of 25 that is too damped to count as a plasmon. The lowest zero that is sharp, or has little loss, is the plasmon at 12.84 eV.", "Up to 8 eV, the mean ε₂ of the transitions between bands has a local peak of 19 at 3.9 eV. For light polarised across c, the ε₂ of the transitions between bands is already over 1 at 0.3 eV, the lowest energy that is looked at, so no onset is given. A clear window, in which it stays under 1 just above the plasmon, is looked for only where the plasmon lies under 5 eV.", "At 633 nm, depending on the polarisation, it reflects 54% across c and 57% along c, a contrast of 3 points.", "The absorption of a small sphere of it in water has no strong, clear peak between 0.5 and 5 eV, but rises to 38 μm² per μm³ by 5 eV. The sphere's plasmon needs ε₁ near −3.5 and a small ε₂.", "From 0.3 eV, the lowest energy that is looked at, to 1.26 eV, ε₁ is negative for one polarisation and positive for another, and that is the widest of several such stretches. But to count as hyperbolic it has to be larger in size than ε₂ in both, and no such range is 0.05 eV wide. Within that stretch it comes nearest at 0.64 eV, where ε is −21 + 57i across c and 16 + 47i along c.", "The remaining notes are on the crystal's structure and ground state.", "Only some starts reach its moments, and DFT often gives such a metal moments that the real one lacks, so this one's may not be real."]}, "run_times": {"this_property": ["r²SCAN single point with independent-particle optics (10 atoms, 486 k-points, 192 bands, k·p interpolation between the k-points, spin-polarised): 88 s on 16 vCPUs (Intel Xeon)."]}}